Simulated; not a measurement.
{"formula": "Ta2Co3Ni3", "space_group": "Pmmm", "property": "optical response and colour of a metal", "method": {"name": "r²SCAN", "program": "dft", "known_error": "In our tests on 21 metals, its reflectance near 633 nm missed the measured one by 4 percentage points in the median, but by 19 to 28 in copper, TiN and AuAl₂, and in an earlier test by 38 in VN."}, "notes": ["The spectrum is that of independent particles, without local fields or spin–orbit coupling. The free electrons' damping isn't calculated, but taken as 0.1 eV. The transitions between bands are smeared by 0.1 eV, and their lifetimes, which would smooth peaks and dips, are left out.", "A reflectance is a flat surface's at normal incidence, and the colour is that of its mirror reflection in daylight. They and ε are means over polarisations. The film is free-standing and has that mean ε, and the sunlight is AM1.5G. The sphere is far smaller than the wavelength, and a value for a range is a mean over photon energy.", "These are the figures of the magnetic order that is given, and can change much with that order. The plasma energy and colour can be far off if the moments are false.", "The lowest plasmon is taken as the first energy at which ε₁ rises through zero with an ε₂ under 2, or under 5 if that zero is sharp. The strongest peak of energy loss can lie far higher. Over 8 eV ε₁ often grazes zero, so the plasmon can be many eV wide, and another zero could have counted. Its energy hasn't been tested against measurement.", "The remaining notes are on the crystal's structure and ground state.", "r²SCAN puts the magnetic metals Cr, Fe and Co too low in energy beside many of their compounds, so one that has been made can seem unstable, most of all where that element is among its competing phases."], "caution": "The crystal's structure or ground state is in some doubt; see the notes after the results.", "values": {"unscreened_plasma_energy_of_free_electrons_eV": 2.92, "least_unscreened_plasma_energy_over_polarisations_eV": 2.74, "polarisation_of_plasmon_and_onset": "along b", "lowest_plasmon_eV": 17.01, "interband_onset_eV": null, "reflectance_percent": {"450 nm": 62, "550 nm": 64, "633 nm": 63, "650 nm": 62}, "permittivity_at_633_nm": {"ε1": 15, "ε2": 45}, "interband_ε2": {"0.5 eV": 22, "0.75 eV": 25, "1 eV": 31, "1.25 eV": 36, "1.5 eV": 42, "2 eV": 46, "3 eV": 31, "5 eV": 8.0}, "colour_CIELAB": {"L*": 84, "a*": 0, "b*": 1, "C*": 1}, "sunlight_absorbed_by_an_opaque_piece_percent": 39, "daylight_through_a_10_nm_film_percent": 9, "width_of_hyperbolic_range_eV": 0.0, "absorption_of_a_small_sphere_in_water_um2_per_um3": {"400 to 700 nm": 7.1, "700 to 1350 nm": 2.2}, "mean_interband_ε2_from_800_to_2500_nm": 32}, "structure": {"cell": {"a": 3.624, "b": 3.688, "c": 7.086}, "sites": [["Ta", "2q", 0, 0, 0.2464], ["Co", "1b", 0.5, 0, 0], ["Co", "1d", 0.5, 0, 0.5], ["Co", "1e", 0, 0.5, 0], ["Ni", "1g", 0, 0.5, 0.5], ["Ni", "2t", 0.5, 0.5, 0.2497]], "relaxed_in": "r²SCAN", "starting_structure": "a calculated one from the Alexandria database"}, "ground_state": {"method": "r²SCAN", "program": "dft", "energy_above_hull_meV_per_atom": 35, "magnetic_order": "ferromagnetic"}, "notes_on_the_results": {"notes": ["The free electrons' plasma energy is 2.92 eV (2.9 along a, 3.1 along b and 2.7 along c). The plasmon is given for light polarised along b, where the crystal conducts best. That polarisation's ε₁ first rises through zero at 0.46 eV, but with an ε₂ of 34 that is too damped to count as a plasmon. The lowest zero that is sharp, or has little loss, is the plasmon at 17.01 eV.", "Up to 8 eV, the mean ε₂ of the transitions between bands has a local peak of 47 at 2.0 eV. For light polarised along b, the ε₂ of the transitions between bands is already over 1 at 0.3 eV, the lowest energy that is looked at, so no onset is given. A clear window, in which it stays under 1 just above the plasmon, is looked for only where the plasmon lies under 5 eV.", "The absorption of a small sphere of it in water has no strong, clear peak between 0.5 and 5 eV, but rises to 61 μm² per μm³ by 5 eV. The sphere's plasmon needs ε₁ near −3.5 and a small ε₂.", "From 2.19 eV to 2.87 eV, ε₁ is negative for one polarisation and positive for another. But to count as hyperbolic it has to be larger in size than ε₂ in both, and no such range is 0.05 eV wide. Within that stretch it comes nearest at 2.67 eV, where ε is −2.9 + 31i along a, 4.5 + 32i along b and −4.8 + 35i along c.", "The remaining notes are on the crystal's structure and ground state.", "DFT often gives a metal weak moments that the real one lacks, so this one's may not be real."]}, "run_times": {"this_property": ["r²SCAN single point with independent-particle optics (8 atoms, 896 k-points, 224-point k-mesh for the optics, 138 bands, k·p interpolation between the k-points, spin-polarised): 82 s on 16 vCPUs (AMD EPYC)."]}}